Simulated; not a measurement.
{"formula": "SrBi2Nb2O9", "space_group": "Cmc2_1", "property": "relaxed structure and ground state", "method": {"name": "vdW-DF2", "program": "VASP 6.6.1", "in_general": "The crystal is relaxed with density functional theory in VASP, a plane-wave PAW code, using vdW-DF2, a nonlocal van der Waals functional, with spin. DFT starts from a learned potential's guess (PET-MAD or PET-OMat) where that lies near the starting structure, and from the starting structure too where the guess goes far. A few collinear magnetic orders are tried wherever a moment survives, and the relaxation keeps the starting symmetry unless such an order lowers it. All this is at 0 K, for perfectly ordered crystals, without zero-point energy, spin–orbit coupling or a Hubbard U. VASP gives the energies, forces and stresses, and our own optimiser moves the atoms and the cell, with the stress corrected for the finite cutoff.", "caveats": ["Spin–orbit coupling, which is left out, may narrow this gap. In our tests on 266 insulators with bismuth, pooled over methods from PBE and r²SCAN to hybrids and G₀W₀, it took 0.45 eV off the gap in the median, and up to 1.7."]}, "structure": {"cell": {"a": 25.71, "b": 5.702, "c": 5.747}, "sites": [["Sr", "4a", 0, 0.2483, 0], ["Bi", "8b", 0.1998, 0.2203, 0.0798], ["Nb", "8b", 0.0826, 0.2517, 0.4941], ["O", "4a", 0, 0.3035, 0.453], ["O", "8b", 0.0661, 0.0247, 0.7332], ["O", "8b", 0.0852, 0.4728, 0.1876], ["O", "8b", 0.1546, 0.1794, 0.4571], ["O", "8b", 0.2493, 0.4828, 0.2872]], "relaxed_in": "vdW-DF2", "starting_structure": "a calculated one from the Materials Project", "before_relaxation": {"space_group": "Cmc2_1", "cell": {"a": 25.405, "b": 5.648, "c": 5.688}, "sites": [["Sr", "4a", 0, 0.2484, 0], ["Bi", "8b", 0.2003, 0.2138, 0.0822], ["Nb", "8b", 0.0827, 0.2513, 0.4919], ["O", "4a", 0, 0.3065, 0.4506], ["O", "8b", 0.0653, 0.0242, 0.7326], ["O", "8b", 0.0863, 0.471, 0.1856], ["O", "8b", 0.1551, 0.1689, 0.4544], ["O", "8b", 0.2493, 0.4784, 0.291]]}}, "values": {"volume_Å3_per_atom": 15.04, "density_g_per_cm3": 6.59, "formation_energy_eV_per_atom": -2.597, "band_gap_eV": 2.61, "least_direct_gap_eV": 2.61, "magnetic_order": "none"}, "notes_on_the_results": {"notes": ["Relaxed SrBi₂Nb₂O₉: space group Cmc2_1, 28 atoms in the primitive cell, 15.04 Å³ per atom, 6.59 g/cm³", "Neighbours: Sr has 12 O (8 at 2.57 to 2.76 and 4 at 3.16 to 3.25 Å) [distorted SrO₁₂ cuboctahedron]. Bi has 6 O at 2.23 to 2.70 Å. Nb has 6 O at 1.91 to 2.22 Å [NbO₆ octahedron, uneven bonds, angles 81 to 102°]. O1 has 2 Nb at 2.16 Å (160° apart) and 4 Sr (1 at 2.57, 1 at 2.62 and 2 at 3.16 Å). O2 has 2 Nb at 1.93 and 2.22 Å (156° apart) and 2 Sr at 2.62 and 2.67 Å. O3 has 2 Nb at 1.93 and 2.17 Å (161° apart) and 2 Sr at 2.76 and 3.25 Å. O4 has 1 Nb at 1.91 Å and 2 Bi at 2.47 and 2.65 Å. O5 has 4 Bi at 2.23 to 2.70 Å. The shortest Sr–Nb distance is 3.55 Å, Bi–Bi 3.82 Å and Bi–Nb 3.84 Å.", "Formation energy: −2.597 eV per atom, from fcc Sr (space group Fm-3m), rhombohedral Bi (space group R-3m), bcc Nb (space group Im-3m) and O₂ molecules.", "Magnetism: no moments survive from a start with parallel spins.", "Band gap (vdW-DF2): 2.61 eV, direct, at the zone-boundary point k = (1, 0, 0). The conduction bands are as low at Γ, to within 0.01 eV. Spin–orbit coupling, which is left out, may narrow this gap. In our tests on 266 insulators with bismuth, pooled over methods from PBE and r²SCAN to hybrids and G₀W₀, it took 0.45 eV off the gap in the median, and up to 1.7. Here k is in the reciprocal axes of the conventional cell."]}, "run_times": {"this_calculation": ["The learned potential PET-MAD, first guess at the structure, which DFT may not use (28 atoms): 14 s on 4 vCPUs (AMD EPYC).", "VASP, vdW-DF2 single point, 2 runs (28 atoms): 4.2 min (20 k-points, spin-polarised, light settings) and 7.5 min (60 k-points) on 32 vCPUs (Intel Xeon).", "The learned potential PET-OMat, finite-difference Hessian to precondition DFT's relaxation (28 atoms): 14 s on 4 vCPUs (AMD EPYC).", "VASP, vdW-DF2 relaxation (28 atoms, 20 k-points, 8 steps): 27 min on 32 vCPUs (AMD EPYC).", "VASP, vdW-DF2 single point with band energies (28 atoms, 20 k-points, bands at 114 k-points): 17 min on 32 vCPUs (AMD EPYC).", "Together these used 30 vCPU-hours."]}}